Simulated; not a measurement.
{"formula": "Gd2ZrO5", "space_group": "Cmcm", "property": "relaxed structure and formation energy", "method": {"name": "r²SCAN", "program": "dft", "known_error": "On oxides and halides in our tests, it missed measured formation enthalpies by 0.07 eV per atom and volumes by 1% on average. Its competing phases and elements may have used any of our builds. Put on one zero, their energies agreed within 0.13 meV per atom in nine of ten, but about one magnetic run in fifty ended in another state."}, "notes": ["A learned potential took the relaxation's first steps, and DFT finished it. No distortion of lower symmetry was looked for, except any that an order of spins or orbitals brings, so the crystal may be unstable against one.", "The hull is built from a list of measured and predicted phases of these elements, in the same method. Most of those were relaxed by a learned potential and then loosely by DFT, which in a few left the potential's cell as it was.", "In our tests the cohesive energies of 22 transition metals missed by 0.4 eV per atom on average, and a compound carries its elements' errors in proportion.", "A label such as O1 counts that element's sites, in the structure's order.", "The formation energy is relative to ferromagnetic hcp Gd, ω-Zr (lower in r²SCAN than its usual form) and O₂ molecules.", "The gap in r²SCAN is typically 20 to 30% too narrow, by our tests.", "r²SCAN can choose the wrong magnetic order, or give one to a crystal that really has none."], "structure": {"cell": {"a": 4.135, "b": 11.406, "c": 10.972}, "sites": [["Gd", "8f", 0, 0.1397, 0.0674], ["Zr", "4c", 0, 0.8252, 0.25], ["O", "4c", 0, 0.2671, 0.25], ["O", "8f", 0, 0.049, 0.6193], ["O", "8f", 0, 0.2884, 0.5883]], "relaxed_in": "r²SCAN", "before_relaxation": {"source": "a calculated one, made by putting other elements into a structure from the Materials Project or the Crystallography Open Database and relaxing it with the learned potential PET-OMat", "space_group": "Cmcm", "cell": {"a": 4.164, "b": 11.466, "c": 11.027}, "sites": [["Gd", "8f", 0, 0.1399, 0.0673], ["Zr", "4c", 0, 0.8254, 0.25], ["O", "4c", 0, 0.2673, 0.25], ["O", "8f", 0, 0.0488, 0.6194], ["O", "8f", 0, 0.2888, 0.5886]]}}, "values": {"formation_energy_eV_per_atom": -3.704, "energy_above_hull_meV_per_atom": 54, "cohesive_energy_eV_per_atom": 7.2, "band_gap_eV": 4.29, "gap_is_direct": false, "least_direct_gap_eV": 4.47, "density_g_per_cm3": 6.23, "volume_Å3_per_atom": 16.17, "magnetic_order": "antiferromagnetic", "kind_of_order_is_decided_in_this_method": true, "net_moment_μB_per_formula_unit": 0.0, "dimensions_of_bonding": 3, "is_polar": false, "nearest_neighbours_Å": {"Zr–O": 2.03, "Gd–O": 2.23}, "neighbours": {"Gd": "6 O at 2.23 to 2.48 Å", "Zr": "6 O (2 at 2.03, 2 at 2.17 and 2 at 2.20 Å)", "O1": "2 Zr at 2.17 Å (144° apart) and 2 Gd at 2.48 Å", "O2": "1 Zr at 2.03 Å and 2 Gd at 2.23 and 2.29 Å", "O3": "1 Zr at 2.20 Å and 3 Gd (2 at 2.24 and 1 at 2.41 Å)"}, "shortest_distances_of_other_pairs_Å": {"Gd–Zr": 3.51, "Gd–Gd": 3.51}, "lowest_mixture_of_other_formulas": [{"formula": "Gd4Zr3O12", "space_group": "P-1", "share_of_atoms": 0.792, "formation_energy_eV_per_atom": -3.768, "structure_is_by_analogy": true}, {"formula": "Gd2O3", "space_group": "Ia-3", "share_of_atoms": 0.208, "formation_energy_eV_per_atom": -3.722, "structure_is_from": "the Materials Project"}], "energy_above_that_mixture_meV_per_atom": 54}, "notes_on_the_results": {"notes": ["Through its 6 O, Gd shares edges with 3 Gd and 3 Zr, and corners with 3 Gd (Gd–O–Gd 108 to 135°) and 1 Zr. Through its 6 O, Zr shares edges with 6 Gd, and corners with 2 Gd and 2 Zr (Zr–O–Zr 144°).", "Another structure of this formula, one built by analogy in space group C2/c, lies 15 meV per atom above the crystal.", "The relaxed crystal is itself among the listed phases, one built by analogy.", "The band gap is indirect, from a point near k = (0.36, 0, 0) to Γ. The least direct gap lies at Γ. Here k is in the reciprocal axes of the conventional cell."]}, "run_times": {"relaxation_and_ground_state": ["r²SCAN single point, 9 runs (16 atoms, spin-polarised): from 14 s (48 k-points, light settings) to 79 s (180 k-points) on 4 vCPUs, summing to 4.4 min.", "r²SCAN single point, 9 runs (spin-polarised): from 8 s (32 atoms, 24 k-points, light settings) to 27 s (16 atoms, 180 k-points) on 16 vCPUs (AMD EPYC), summing to 1.8 min.", "r²SCAN relaxation (16 atoms, 48 k-points, spin-polarised, 6 steps): 34 s on 4 vCPUs (Intel Xeon Platinum 8488C).", "r²SCAN single point with band energies, 2 runs (16 atoms, 180 k-points, spin-polarised): 81 s (bands at 51 k-points) and 87 s (bands at 12 k-points) on 4 vCPUs (Intel Xeon 6975P-C).", "Together these used 60 vCPU-minutes."]}}